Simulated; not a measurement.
{"formula": "Ag2PO4", "space_group": "I4/mmm", "property": "band gap", "method": {"name": "HSE06, without phonons or spin–orbit coupling", "program": "dft", "known_error": "In our tests HSE06 and r²SCAN disagreed on which magnets are half-metals, as on Co₂MnSi and Co₂FeSi, and we have no test of one spin's gap against measurement."}, "notes": ["HSE06 exaggerates a metal's splitting of the spins, and can make a half-metal of one that really has no such gap, or no moments.", "The calculation keeps the crystal's symmetry, so it could miss a gap that needs orbitals or charges to order, or atoms to pair.", "The remaining notes are on the crystal's structure and ground state.", "Without a U, r²SCAN can turn an insulating oxide or halide with moments into a metal.", "r²SCAN can give a metal moments that are too large, or that the real one lacks, and can choose the wrong order."], "caution": "Some of these results are doubtful; see the notes after them.", "values": {"band_gap_eV": 0.0, "gap_of_one_spin_eV": 2.83, "sizes_of_the_largest_moments_within_atomic_spheres_μB": {"Ag": 0.24, "O": 0.12}}, "structure": {"cell": {"a": 7.297, "c": 8.998}, "sites": [["Ag", "8h", 0.2112, 0.2112, 0], ["P", "4d", 0, 0.5, 0.25], ["O", "16n", 0, 0.323, 0.1566]], "relaxed_in": "r²SCAN", "starting_structure": "a calculated one from the Alexandria database"}, "ground_state": {"method": "r²SCAN", "program": "dft", "energy_above_hull_meV_per_atom": 114, "band_gap_eV": 0.0, "magnetic_order": "ferromagnetic", "kind_of_order_is_decided_in_this_method": false}, "notes_on_the_results": {"notes": ["It is a half-metal in HSE06: the majority spin has a gap of 2.83 eV, with the Fermi level about 0.3 eV above the gap's lower edge.", "In r²SCAN it isn't a half-metal.", "HSE06's run for the gap ends with other moments than the ground state's: the net moment per formula unit goes from 0.68 to 1.00 μB.", "The remaining notes are on the crystal's structure and ground state.", "The crystal lies 114 meV per atom above another structure of this formula, one built by analogy with a form of Ag₂SO₄, in space group Fddd.", "The magnetic order is undecided, since the lowest states are too close to rank with confidence."]}, "run_times": {"this_property": ["HSE06 single point with band energies (14 atoms, 75 k-points, bands at 5 k-points, spin-polarised): 47 s on 16 vCPUs (AMD EPYC).", "PBEsol+U single point (14 atoms, 16 k-points, spin-polarised): 9 s on 4 vCPUs (AMD EPYC).", "HSE06 single point (14 atoms, 75 k-points, spin-polarised): 36 s on 16 vCPUs (AMD EPYC).", "Together these used 23 vCPU-minutes."]}}